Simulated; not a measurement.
{"formula": "C17H16N2O4S", "space_group": "P-1", "property": "orbital make-up of the electronic states", "method": {"name": "r²SCAN+rVV10, with Löwdin's projections of the states", "program": "our DFT code", "known_error": "In our tests on 61 crystals, our DFT code and VASP agreed within 0.05 eV on a centre and 1 point on a share nine times in ten, but another choice of orbitals often changes a share by 10 to 60% of itself, and typically moves a centre by 0.1 eV, or by 0.3 for an early metal's d and 0.7 for a metal's p."}, "notes": ["Our DFT code projects the states on free atoms' orbitals, made orthogonal by Löwdin's method, and our own script averages over energy, so counts and shares are approximate.", "A shell's centre is the mean energy of the middle 80% of its filled states, over all its element's atoms, and its marks are the means around their 10% and 90% points. Its count includes its share of the bonds, so a formally empty shell has one too.", "Energies are from the valence-band top, and states are counted down to −12 eV. A shell may have gaps between its marks, so its centre is a mean and needn't be a level. Weight in a distant band can pull a mark far out, and the centre too.", "The shares of the highest filled and the lowest empty state are means over any states that are degenerate with them. Those within 0.3 eV can differ, since a flatter band nearby can outweigh that state.", "The rest of the states lies in shells that aren't named, such as most elements' outer s, or in no orbital, as between the atoms.", "The remaining notes are on the crystal's structure and ground state.", "In a crystal of molecules, the gap in r²SCAN+rVV10 was typically 35 to 45% narrower than by G₀W₀ in our tests."], "caution": "Some of these results are doubtful; see the notes after them.", "structure": {"cell": {"a": 7.609, "b": 9.223, "c": 11.613, "alpha": 70.34, "beta": 78.39, "gamma": 78.15}, "sites": [["C", "2i", 0.0136, 0.4155, 0.2264], ["C", "2i", 0.098, 0.2989, 0.1592], ["C", "2i", 0.1075, 0.5966, 0.5632], ["C", "2i", 0.1175, 0.5505, 0.1937], ["C", "2i", 0.2054, 0.0438, 0.9231], ["C", "2i", 0.2116, 0.0449, 0.8026], ["C", "2i", 0.2084, 0.0227, 0.5518], ["C", "2i", 0.2483, 0.4737, 0.6159], ["C", "2i", 0.2894, 0.4566, 0.7365], ["C", "2i", 0.2825, 0.916, 0.1389], ["C", "2i", 0.2927, 0.9173, 1.0084], ["C", "2i", 0.3048, 0.9181, 0.7637], ["C", "2i", 0.3085, 0.9156, 0.6382], ["C", "2i", 0.3517, 0.384, 0.5453], ["C", "2i", 0.3888, 0.7924, 0.9686], ["C", "2i", 0.394, 0.792, 0.8486], ["C", "2i", 0.4076, 0.8198, 0.4837], ["H", "2i", 0.0108, 0.21, 0.1822], ["H", "2i", 0.0538, 0.6312, 0.2456], ["H", "2i", 0.1132, 0.358, 0.0598], ["H", "2i", 0.1252, 0.6116, 0.0949], ["H", "2i", 0.1105, 0.1232, 0.5596], ["H", "2i", 0.1304, 0.1421, 0.952], ["H", "2i", 0.1419, 0.1444, 0.7384], ["H", "2i", 0.1629, 0.9929, 0.1642], ["H", "2i", 0.2315, 0.2451, 0.1851], ["H", "2i", 0.2553, 0.5072, 0.2157], ["H", "2i", 0.276, 0.799, 0.2032], ["H", "2i", 0.3204, 0.3987, 0.4546], ["H", "2i", 0.4021, 0.956, 0.1504], ["H", "2i", 0.4594, 0.6944, 0.0333], ["H", "2i", 0.4645, 0.6927, 0.8196], ["H", "2i", 0.4788, 0.7347, 0.332], ["O", "2i", 0.0029, 0.3332, 0.3568], ["O", "2i", 0.0879, 0.647, 0.4546], ["O", "2i", 0.1663, 0.5295, 0.8075], ["O", "2i", 0.4295, 0.3841, 0.7765], ["N", "2i", 0.4204, 0.7994, 0.5981], ["N", "2i", 0.4905, 0.2748, 0.5836], ["S", "2i", 0.2565, 0.9792, 0.4162]], "relaxed_in": "r²SCAN+rVV10", "starting_structure": "a measured one from the Crystallography Open Database"}, "values": {"filled_shells": {"C 2p": {"electrons_per_atom": 2.6, "centre_eV": -5.43, "lower_mark_eV": -9.7, "upper_mark_eV": -1.7}, "H 1s": {"electrons_per_atom": 0.6, "centre_eV": -5.8, "lower_mark_eV": -9.8, "upper_mark_eV": -3.5}, "O 2p": {"electrons_per_atom": 4.5, "centre_eV": -4.67, "lower_mark_eV": -9.6, "upper_mark_eV": -1.9}, "N 2p": {"electrons_per_atom": 3.4, "centre_eV": -5.41, "lower_mark_eV": -10.5, "upper_mark_eV": -1.6}, "S 3p": {"electrons_per_atom": 3.7, "centre_eV": -4.07, "lower_mark_eV": -8.0, "upper_mark_eV": -1.6}}, "shares_within_0.3_eV_of_the_valence_band_top_percent": {"C 2p": 79, "S 3p": 9, "N 2p": 5, "O 2p": 4, "H 1s": 2, "the rest": 1}, "shares_within_0.3_eV_of_the_conduction_band_bottom_percent": {"C 2p": 64, "N 2p": 13, "O 2p": 12, "S 3p": 6, "the rest": 4}, "shares_of_the_highest_filled_state_percent": {"C 2p": 80, "S 3p": 11, "N 2p": 4, "O 2p": 2, "H 1s": 1, "the rest": 1}, "shares_of_the_lowest_empty_state_percent": {"C 2p": 64, "N 2p": 14, "O 2p": 11, "S 3p": 7, "the rest": 4}}, "ground_state": {"method": "r²SCAN+rVV10", "program": "our DFT code", "energy_above_hull_meV_per_atom": 198, "magnetic_order": "none"}, "notes_on_the_results": {"notes": ["What a shell has below the lowest energy that is counted, as in the 2s bands of N, O and F, is left out, so its count can be short. That limit may run through a band here, so the marks and centres of N 2p may depend on it.", "The remaining notes are on the crystal's structure and ground state.", "Its volume ends 7% smaller than in the measured structure from which it began. The calculation leaves out thermal and zero-point expansion."]}, "run_times": {"this_property": ["Our DFT code, r²SCAN+rVV10 single point with density of states (80 atoms, 36 k-points, 280-point k-mesh for the density of states): 8.6 min on 16 vCPUs (Intel Xeon)."]}}